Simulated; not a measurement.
{"formula": "La2BiO2", "space_group": "I4/mmm", "property": "shifts of the vibrations at Γ with pressure", "method": {"name": "harmonic modes at Γ, from force constants by perturbation theory in r²SCAN, in cells with 2% less and more volume, with the shape and atoms relaxed", "program": "The DFT code, with our own scripts for the modes and their slopes", "known_error": "In our only test on a metal, Sb, the slope was nearly twice the measured one, while in 14 insulators without moments, half of 62 measured slopes, all under 10 cm⁻¹ per GPa, were met within 0.4."}, "notes": ["A Grüneisen parameter is −d ln ν/d ln V, and a slope is that times the frequency over the bulk modulus, both at zero pressure and 0 K.", "In our tests, two codes' Grüneisen parameters differed by up to 0.15 for lines above 170 cm⁻¹, and mostly by up to 0.4 for those from 90 to 150, and none under 90 was compared. For a line near 90 cm⁻¹ that pressure softens fast, they were −5.9 and −4.4.", "The k-points can move a metal's low modes far: in our tests a denser mesh raised one by half in one metal, and made a large imaginary one real in another.", "Wavevectors q are in the reciprocal axes of the conventional cell.", "The vibrations are calculated without spin–orbit coupling, which can shift them with such heavy atoms."], "caution": "Some of these results are doubtful; see the notes after them.", "values": {"highest_mode_slope_cm-1_per_GPa": 6.5, "highest_mode_gruneisen_parameter": 0.94, "least_gruneisen_parameter_of_modes_from_50_cm-1": 0.72, "modes": [{"frequency_cm-1": 59, "symmetry": "Eu", "allowed_in": "infrared", "gruneisen_parameter": 3.6, "slope_cm-1_per_GPa": 3.4, "kinetic_energy_and_motion": "Bi 60%, La 37%"}, {"frequency_cm-1": 90, "symmetry": "A2u", "allowed_in": "infrared", "gruneisen_parameter": 2.2, "slope_cm-1_per_GPa": 3.2, "kinetic_energy_and_motion": "Bi 59%, La 39%"}, {"frequency_cm-1": 121, "symmetry": "Eg", "allowed_in": "Raman", "gruneisen_parameter": 0.9, "slope_cm-1_per_GPa": 1.7, "kinetic_energy_and_motion": "La 100%"}, {"frequency_cm-1": 197, "symmetry": "A1g", "allowed_in": "Raman", "gruneisen_parameter": 0.89, "slope_cm-1_per_GPa": 2.8, "kinetic_energy_and_motion": "La 100%"}, {"frequency_cm-1": 292, "symmetry": "B1g", "allowed_in": "Raman", "gruneisen_parameter": 0.72, "slope_cm-1_per_GPa": 3.4, "kinetic_energy_and_motion": "O 100%; stretches La–O"}, {"frequency_cm-1": 308, "symmetry": "Eu", "allowed_in": "infrared", "gruneisen_parameter": 1.27, "slope_cm-1_per_GPa": 6.2, "kinetic_energy_and_motion": "O 91%; stretches La–O"}, {"frequency_cm-1": 403, "symmetry": "A2u", "allowed_in": "infrared", "gruneisen_parameter": 0.77, "slope_cm-1_per_GPa": 4.9, "kinetic_energy_and_motion": "O 92%; stretches La–O"}, {"frequency_cm-1": 431, "symmetry": "Eg", "allowed_in": "Raman", "gruneisen_parameter": 0.94, "slope_cm-1_per_GPa": 6.5, "kinetic_energy_and_motion": "O 100%; stretches La–O"}], "bulk_modulus_GPa": 63, "percent_change_of_axes_for_1_percent_of_volume": {"a": 0.28, "c": 0.45}}, "structure": {"cell": {"a": 4.078, "c": 14.244}, "sites": [["La", "4e", 0, 0, 0.3352], ["Bi", "2a", 0, 0, 0], ["O", "4d", 0, 0.5, 0.25]], "relaxed_in": "r²SCAN", "starting_structure": "a calculated one from the Materials Project"}, "ground_state": {"method": "r²SCAN", "program": "dft", "energy_above_hull_meV_per_atom": 0, "magnetic_order": "none"}, "notes_on_the_results": {"notes": ["If it's really a metal, free electrons largely hide the infrared lines.", "Its harmonic spectrum, by frozen waves, has a mode of 29i cm⁻¹ at q = (1/4, 1/4, 0), so the crystal may distort at 0 K, and all of this is for the undistorted structure."]}, "run_times": {"this_property": ["r²SCAN relaxation in a fixed cell, 4 runs (5 atoms, 800 k-points): from 7 s (3 steps) to 15 s (4 steps) on 16 vCPUs, summing to 36 s.", "r²SCAN relaxation in a fixed cell (5 atoms, 800 k-points, 3 steps): 48 s on 4 vCPUs (AMD EPYC).", "r²SCAN DFPT Γ-point phonons with their ground state, 3 runs (5 atoms, 800 k-points): 2.8 to 6.1 min each on 16 vCPUs, summing to 12 min.", "Together these used 3.4 vCPU-hours."]}}